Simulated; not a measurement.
{"formula": "Ca5Sn2As6", "space_group": "Pbam", "property": "point defect", "of": {"defect": "Co on Sn's site"}, "method": {"name": "r²SCAN+rVV10 supercell at one k-point, searched from several starting structures in PBEsol, corrected for its size, and set against HSE06's band edges", "program": "VASP 6.6.1, with our DFT code for the band edges and the permittivity, and pydefect 0.10.1 for the correction", "known_error": "Twenty-nine levels of Ti to Cu, nearly all in tetrahedral semiconductors, were 0.2 eV from measured ones on average, but both in gaps of over 3.5 eV were 0.8 too high; formation energies were 0.5 eV off for Schottky and Frenkel pairs, nearly all in halides, and a like calculation of neutral oxygen vacancies was 0.8 eV off."}, "notes": ["Charges from +3 to −3 were calculated, in a supercell of 78 atoms whose images lie 11.8 Å apart. There, at one mean-value k-point, away from Γ, VASP relaxed 34 defect structures with PBEsol, and then, with r²SCAN+rVV10, the best at each charge that the defect held. A relaxation stops, often at its first step in the second functional, once it is predicted to gain under 4 meV more in the first or 8 meV in the second, and that gain is counted. One that runs out of steps may have up to 50 meV left. The size correction (after Kumagai and Oba) uses a static permittivity of 18 to 21 by axis.", "Only the nearest neighbours are listed, so longer bonds may be left out."], "caution": "Some of these results are doubtful; see the notes after them.", "structure": {"cell": {"a": 11.806, "b": 13.577, "c": 4.124}, "sites": [["Ca", "2a", 0, 0, 0], ["Ca", "4g", 0.1234, 0.2396, 0], ["Ca", "4g", 0.128, 0.5656, 0], ["Sn", "4h", 0.2141, 0.8927, 0.5], ["As", "4g", 0.1259, 0.7982, 0], ["As", "4h", 0.0674, 0.3877, 0.5], ["As", "4h", 0.1693, 0.0808, 0.5]], "relaxed_in": "r²SCAN+rVV10", "starting_structure": "a calculated one from the Materials Project"}, "values": {"host_band_gap_eV": 0.8, "stable_charges": [0, -1, -2], "transition_levels": [{"charges": "0/-1", "above_valence_band_eV": 0.2, "below_conduction_band_eV": 0.6}, {"charges": "-1/-2", "above_valence_band_eV": 0.44, "below_conduction_band_eV": 0.36}], "formation_energy_with_fermi_level_at_valence_band_top_eV": {"+2": 1.28, "+1": 1.02, "0": 0.87, "-1": 1.07, "-2": 1.51, "-3": 2.74}, "formation_energy_with_fermi_level_in_mid_gap_eV": 0.67, "growth_for_these_energies": {"favours_the_defect": "most", "chemical_potentials_from_elements_at_0_K_eV": {"Co": 0.0, "Sn": -0.16}, "in_equilibrium_with": ["solid CaAs from the Materials Project", "solid CaCo₂As₂ from the Materials Project"]}, "unpaired_electrons": {"0": null, "-1": null, "-2": 3}, "capture_of_a_carrier": {"charge_before": -2, "captures": "hole", "zero_phonon_line_eV": 0.44, "relaxation_energy_eV": 0.2, "mean_phonon_energy_meV": 22, "huang_rhys_factor": 9.1, "classical_barrier_to_nonradiative_capture_eV": 0.08, "emission_peak_if_radiative_eV": null, "emission_width_at_300_K_eV": null}}, "ground_state": {"method": "r²SCAN+rVV10", "program": "our DFT code", "energy_above_hull_meV_per_atom": 0, "magnetic_order": "none"}, "notes_on_the_results": {"notes": ["Aligned by the mean electrostatic potential, HSE06's valence-band top lies 0.14 eV below r²SCAN+rVV10's, and its conduction-band bottom 0.13 eV above r²SCAN+rVV10's, whose gap is 0.53 eV with the supercell's settings. These values leave out spin–orbit coupling, which hardly changes the ground state's gap. Unless it is said below, a deep level stays put while those edges move, so its depth changes by that edge's shift.", "No positive state was found to be stable in the gap (though the crossing (+1/0) lies only 0.15 eV inside the valence band).", "At a charge of −1, with four unpaired electrons and 74% of the atoms' spin on one Co, it has 4 As at 2.33 to 2.45 Å, where Sn had 4 As at 2.58 to 2.64 Å. At a charge of −2, with three unpaired electrons and 87% of the atoms' spin on one Co, it has 4 As at 2.44 to 2.48 Å, where Sn had 4 As at 2.58 to 2.64 Å. At a charge of 0, with three unpaired electrons and 81% of the atoms' spin on one Co, it has 4 As at 2.32 to 2.46 Å, where Sn had 4 As at 2.58 to 2.64 Å, and lies 0.3 Å off the site.", "At a charge of −2 the defect can capture a hole from the valence-band top, which frees 0.44 eV. The atoms then move, by 2.2 amu^½ Å in mass-weighted distance, and give 0.20 eV to phonons, so the emission peaks at 0.25 eV. Of that relaxation, 0.06 eV is the correction for the cell's size, mostly for the ions' polarisation beyond it. The motion and its forces are only those within the cell. By the forces that set off that motion, the phonons' mean energy is 22 meV, and so the Huang–Rhys factor is 9.1. That makes the band 0.16 eV wide at half its height in the cold, and 0.25 eV at 300 K. The two states' parabolas cross 0.08 eV up, which is the classical barrier to capture without light. Any error in HSE06's gap passes into these energies. Stiff modes rule the phonons' mean energy, so the Huang–Rhys factor is a lower bound. This isn't the light of a transition within Co's own d or f shells, which wasn't calculated. By these energies so much of what the capture frees goes to phonons that it would hardly give light, so its peak and width are only for information. In our tests in GaN, this method's emission peaks were 0.15 to 0.9 eV too low.", "Where Co has a partly filled d or f shell, its levels are less sure, since r²SCAN misplaces such a shell. The spin isn't settled, since with one unpaired electron the charge of 0 lies only about 0.15 eV higher than with three; and with two unpaired electrons the charge of −1 lies only about 0.02 eV higher than with four.", "With the Fermi level less than 0.04 eV below the conduction-band bottom its energy is below zero, so it would form until it had pushed the Fermi level back.", "The remaining notes are on the crystal's structure and ground state.", "At its size, the gap in r²SCAN+rVV10 is typically 20 to 40% too narrow, by our tests, and can be under half the real one."]}, "run_times": {"this_property": ["Our DFT code, r²SCAN single point (26 atoms, 20 k-points): 49 s on 4 vCPUs (AMD EPYC).", "Our DFT code, r²SCAN single point (26 atoms, 72 k-points): 22 s on 16 vCPUs (AMD EPYC).", "Our DFT code, r²SCAN single point with band energies, 2 runs (26 atoms, 40 k-points): 20 s (bands at 21 k-points) and 45 s (bands at 75 k-points) on 16 vCPUs (AMD EPYC).", "Our DFT code, HSE06 single point with band energies (26 atoms, 24 k-points, bands at 7 k-points): 7.2 min on 32 vCPUs (AMD EPYC).", "Our DFT code, r²SCAN single point with band energies (26 atoms, 32 k-points, bands at 4 k-points): 47 s on 4 vCPUs (AMD EPYC).", "Our DFT code, r²SCAN DFPT Γ-point phonons, permittivity and Born charges with their ground state (26 atoms, 72 k-points, further k-points of its own for the field's response): 9.7 min on 16 vCPUs (AMD EPYC).", "pydefect, finite-size charge corrections, 39 runs: 2 to 3 s each on 4 vCPUs, summing to 92 s.", "Its runs, timed or not, include those on the perfect crystal, and any on an element, but not those behind its hull of competing phases."]}}